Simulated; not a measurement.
{"formula": "NaCa2LaO4", "space_group": "P2/m", "property": "effective masses", "method": {"name": "r²SCAN without spin–orbit coupling or phonons, as the bare bands' conductivity masses, averaged over each edge's carriers at 300 K", "program": "The DFT code and BoltzTraP2 26.3.1", "known_error": "In our tests against HSE06 with spin–orbit coupling, r²SCAN's mean masses were 8% off for the electrons of 12 semiconductors and 13% off for the holes of nine, which were mostly too light."}, "notes": ["A carrier's mass is the harmonic mean over directions.", "The distance to the next band is the least at one k-point, among the states within 0.1 eV of the edge.", "Coordinates of k are in the reciprocal axes of the conventional cell.", "The remaining notes are on the crystal's structure and ground state.", "The gap in r²SCAN is typically 20 to 30% too narrow, by our tests."], "structure": {"cell": {"a": 5.864, "b": 3.517, "c": 5.993, "beta": 107.93}, "sites": [["Na", "1a", 0, 0, 0], ["Ca", "1f", 0, 0.5, 0.5], ["Ca", "1g", 0.5, 0, 0.5], ["La", "1e", 0.5, 0.5, 0], ["O", "2m", 0.2536, 0, 0.7449], ["O", "2n", 0.2695, 0.5, 0.2673]], "relaxed_in": "r²SCAN", "starting_structure": "a calculated one from the Alexandria database"}, "values": {"electron_mass_mₑ": 0.71, "electron_masses_by_direction_mₑ": {"along [101]": 0.5, "along b": 0.52, "along [10−1]": 3.2}, "electron_density_of_states_mass_mₑ": 0.92, "effective_density_of_conduction_states_at_300_K_per_cm3": 2.2e+19, "conduction_bottom_at": "Γ", "distance_to_the_next_conduction_band_eV": 1.65, "hole_mass_mₑ": 1.5, "hole_masses_by_direction_mₑ": {"at 2° from [10−1]": 0.54, "at 3° from [101]": 9.4, "along b": 18}, "hole_density_of_states_mass_mₑ": 3.7, "effective_density_of_valence_states_at_300_K_per_cm3": 1.8e+20, "valence_top_at": "zone-boundary point k = (0.5, 0.5, −0.5)", "distance_to_the_next_valence_band_eV": 0.21}, "ground_state": {"method": "r²SCAN", "program": "dft", "energy_above_hull_meV_per_atom": 51, "magnetic_order": "none"}, "run_times": {"this_property": ["r²SCAN single point with band energies (8 atoms, 80 k-points, bands at 126 k-points): 14 s on 4 vCPUs (Intel Xeon).", "r²SCAN single point with band energies, 4 runs (8 atoms, 80 k-points): from 6 s (bands at 298 k-points) to 16 s (bands at 320 k-points) on 16 vCPUs (Intel Xeon), summing to 43 s.", "BoltzTraP2, band interpolation and Boltzmann transport (8 atoms, 4 bands, 647 irreducible k-points): 14 s on 4 vCPUs (Intel Xeon).", "Together these used 13 vCPU-minutes."]}}